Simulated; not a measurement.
{"material": "amorphous AlN", "defect": "holes trapped by the film itself, singly and as a closed-shell pair", "method": "These results are calculated by density functional theory, in the hybrid HSE06 unless a key names another functional. The film is modelled by 6 periodic cells, with no surface, which were chosen from 12 for a low energy and a wide gap. First the learned potential PET-MAD-S 1.6 quenched them from the melt at about 100 K/ps, with springs to keep hot anions from pairing. r²SCAN then aged each by keeping whichever of over 100 local disturbances lowered it, and r²SCAN+rVV10 relaxed it to zero stress. Plain r²SCAN then relaxed its atoms once more. Each site is one cell, with the deepest trap that was found in it at each charge. A pair can lie elsewhere than a single carrier, or switch several bonds, so U needn't be one trap's. Our plane-wave PAW DFT code relaxed each charge at fixed volume and spin, first in r²SCAN (500 eV) from distorted starts and from the neighbouring charges' structures, and then in HSE06 (450 eV) from the best of those, at the k-point (¼, ¼, ¼), with Γ too for the band edges. Spin–orbit coupling and zero-point motion are left out. Charged cells have Kumagai and Oba's correction, and vertical levels that of Gake et al., both in our own code, with the film's dielectric constants from perturbation theory in r²SCAN, at Γ in one to three of its cells.", "known_error": "In our tests, mostly on vacancies, H and main-group guests in oxides and nitrides, a site's thermodynamic level in HSE06 moved by 0.05 eV in VASP at the same structures (root mean square), by 0.2 in a cell four times as large, and by 0.2 with 60% more starts, which moved a mean of six sites by 0.1. Most hardly moved, and a few by 1 eV or more. Those starts moved HSE06's vertical levels by 0.4 eV, and formation energies in both HSE06 and r²SCAN by 0.2, apart from two sites in Si₃N₄. Where we compared them, HSE06's gaps of such cells lay from about 1.5 eV under measured ones (SiO₂ and AlN) to about 1 over (Nb₂O₅), so whether a level near an edge is in a real film's gap isn't settled.", "check_against_measurements": "We found no measured level of an identified defect in an amorphous nitride. In HSE06, eleven vertical levels in amorphous oxides were 0.9 eV from measured absorption, photoemission and detrapping energies (root mean square), which misses our bar of 0.6, though an absorption also has the attraction that these leave out. The error in a change was 1.2 eV, against 2.1 for predicting none. HSE06's thermodynamic levels in two silicate glasses failed against redox potentials in melts: under 80% of pairs were in order, and changes were worse than predicting none. A melt compensates each charge and these cells don't, and the errors follow the defect's charge, by about 1 eV for each unit.", "definitions": "A level is the Fermi level at which two relaxed charges are equal in energy, whatever barrier lies between them. A vertical level keeps the atoms of its first charge, and has no attraction between electron and hole. Each method's edges are its own highest filled and lowest empty levels of the same cell with nothing added. They can be tail states, and they and the film's own traps can lie on the miscoordinated atoms that a fast quench leaves. U is the level at which a charge gains an electron less that at which it loses one. A carrier counts as spread if under about half of it lies in a sphere of 15 atoms' volume. So small a cell can't hold a shallow, hydrogen-like state. A state with no unpaired electron is spin-restricted. Each method has its own state of each charge, which is the lowest that it found, except that one with a spread carrier has to be 0.7 eV lower to count. Charges that weren't tried can be lower, as the film itself can trap further carriers. A bond is any contact within 0.45 Å of the covalent radii's sum that no third atom bridges at over 80°.", "charges_tried": ["+2", "+1", "0"], "sites": 6, "levels": [{"charges": "+2/+1", "above_valence_edge_in_hse06_ev": {"mean": 0.52, "standard_deviation": 0.58, "sites": 6}, "below_conduction_edge_in_hse06_ev": {"mean": 2.99, "standard_deviation": 0.59, "sites": 6}, "above_valence_edge_by_site_in_hse06_ev": [0.32, 1.17, -0.06, 0.92, 0.97, -0.19], "above_valence_edge_in_r2scan_ev": {"mean": -0.26, "standard_deviation": 0.6, "sites": 6}, "notes_on_hse06": ["At 2 of the 6 sites it lies below the valence edge, so charge +2 is at best metastable."]}, {"charges": "+1/0", "above_valence_edge_in_hse06_ev": {"mean": 0.6, "standard_deviation": 0.09, "sites": 6}, "below_conduction_edge_in_hse06_ev": {"mean": 2.92, "standard_deviation": 0.09, "sites": 6}, "above_valence_edge_by_site_in_hse06_ev": [0.64, 0.64, 0.57, 0.74, 0.48, 0.53], "above_valence_edge_in_r2scan_ev": {"mean": 0.1, "standard_deviation": 0.09, "sites": 6}}, {"charges": "+2/0", "above_valence_edge_in_hse06_ev": {"mean": 0.56, "standard_deviation": 0.31, "sites": 6}, "below_conduction_edge_in_hse06_ev": {"mean": 2.95, "standard_deviation": 0.32, "sites": 6}, "above_valence_edge_by_site_in_hse06_ev": [0.48, 0.9, 0.26, 0.83, 0.73, 0.17], "above_valence_edge_in_r2scan_ev": {"mean": -0.08, "standard_deviation": 0.31, "sites": 6}}], "vertical_levels": [{"from_charge": "+1", "to_charge": "0", "above_valence_edge_in_hse06_ev": {"mean": 1.66, "standard_deviation": 0.2, "sites": 6}, "below_conduction_edge_in_hse06_ev": {"mean": 1.86, "standard_deviation": 0.13, "sites": 6}, "above_valence_edge_by_site_in_hse06_ev": [1.78, 1.79, 1.56, 1.88, 1.34, 1.59]}], "u_by_charge_in_hse06_ev": {"+1": {"mean": 0.08, "standard_deviation": 0.55, "sites": 6}}, "states_in_hse06": [{"charge": "+2", "sites_by_where_its_carriers_lie": {"bound": 6}, "sites_where_it_is_the_lowest_of_the_charges_tried_somewhere_in_the_gap": 4, "sites_by_unpaired_electrons": {"0": 6}, "sites_with_a_new_bond_between_anions": {"N–N": 6}}, {"charge": "+1", "sites_by_where_its_carriers_lie": {"bound": 6}, "sites_where_it_is_the_lowest_of_the_charges_tried_somewhere_in_the_gap": 3, "sites_by_unpaired_electrons": {"1": 6}, "sites_by_element_with_most_spin": {"N": 6}}, {"charge": "0", "sites_where_it_is_the_lowest_of_the_charges_tried_somewhere_in_the_gap": 6, "sites_by_unpaired_electrons": {"0": 6}}], "film": {"cells": 6, "atoms_in_a_cell": {"Al": 54, "N": 54}, "atoms_of_all_its_cells_by_number_of_bonds_in_r2scan": {"Al": {"3": 6, "4": 301, "5": 17}, "N": {"3": 14, "4": 291, "5": 19}}, "density_in_r2scan_rvv10_g_per_cm3": 3.12, "static_dielectric_constant_in_r2scan": 9.81, "electronic_dielectric_constant_in_r2scan": 4.37, "gap_in_hse06_ev": 3.52, "gap_in_r2scan_ev": 2.77}, "run_times": ["a batch of r²SCAN relaxations in our DFT code, 55 runs (108 atoms): 9 to 343 s each on 16 vCPUs (AMD EPYC, Intel Xeon).", "a batch of r²SCAN single points in our DFT code, 6 runs (108 atoms): 7 to 10 s each on 16 vCPUs (AMD EPYC).", "a batch of HSE06 relaxations in our DFT code, 35 runs (108 atoms): 31 to 1,429 s each on 16 vCPUs (AMD EPYC).", "a batch of HSE06 single points in our DFT code, 12 runs (108 atoms): 16 to 60 s each on 16 vCPUs (AMD EPYC)."]}